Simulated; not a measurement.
{"formula": "Pd3PtCu3", "space_group": "R-3", "property": "optical response and colour of a metal", "method": {"name": "r²SCAN", "program": "dft", "known_error": "In our tests on 21 metals, its reflectance near 633 nm missed the measured one by 4 percentage points in the median, but by 19 to 28 in copper, TiN and AuAl₂, and in an earlier test by 38 in VN."}, "notes": ["The spectrum is that of independent particles, without local fields or spin–orbit coupling. The free electrons' damping isn't calculated, but taken as 0.1 eV. The transitions between bands are smeared by 0.1 eV, and their lifetimes, which would smooth peaks and dips, are left out.", "A reflectance is a flat surface's at normal incidence, and the colour is that of its mirror reflection in daylight. They and ε are means over polarisations. The film is free-standing and has that mean ε, and the sunlight is AM1.5G. The sphere is far smaller than the wavelength, and a value for a range is a mean over photon energy.", "r²SCAN puts the filled d bands of Cu too high, so any transitions from them begin too low, in a true metal by some tenths of an eV.", "The lowest plasmon is taken as the first energy at which ε₁ rises through zero with an ε₂ under 2, or under 5 if that zero is sharp."], "values": {"unscreened_plasma_energy_of_free_electrons_eV": 3.82, "least_unscreened_plasma_energy_over_polarisations_eV": 3.46, "polarisation_of_plasmon_and_onset": "along c", "lowest_plasmon_eV": null, "interband_onset_eV": null, "reflectance_percent": {"450 nm": 58, "550 nm": 64, "633 nm": 67, "650 nm": 68}, "permittivity_at_633_nm": {"ε1": -12, "ε2": 19}, "interband_ε2": {"0.5 eV": 105, "0.75 eV": 73, "1 eV": 49, "1.25 eV": 38, "1.5 eV": 29, "2 eV": 18, "3 eV": 11, "5 eV": 5.4}, "plasmonic_quality_−ε1/ε2_at_633_nm": 0.61, "colour_CIELAB": {"L*": 84, "a*": 1, "b*": 5, "C*": 5}, "sunlight_absorbed_by_an_opaque_piece_percent": 31, "daylight_through_a_10_nm_film_percent": 24, "width_of_hyperbolic_range_eV": 0.0, "absorption_of_a_small_sphere_in_water_um2_per_um3": {"400 to 700 nm": 17, "700 to 1350 nm": 3.6}, "mean_interband_ε2_from_800_to_2500_nm": 54}, "structure": {"cell": {"a": 7.086, "c": 13.135}, "sites": [["Pd", "18f", 0.0379, 0.2405, 0.4151], ["Pt", "6c", 0, 0, 0.2414], ["Cu", "18f", 0.048, 0.2344, 0.9179]], "relaxed_in": "r²SCAN", "starting_structure": "a calculated one from the Alexandria database"}, "ground_state": {"method": "r²SCAN", "program": "dft", "energy_above_hull_meV_per_atom": 31, "magnetic_order": "none"}, "notes_on_the_results": {"notes": ["The free electrons' plasma energy is 3.82 eV (3.5 across c and 4.4 along c). The plasmon is given for light polarised along c, where the crystal conducts best. That polarisation's ε₁ first rises through zero at 7.53 eV, but with an ε₂ of 2.6 that is too damped to count as a plasmon. With such a loss a zero counts only if its width is under a fifth of its energy, and this one's width is 6.38 eV. That polarisation has no plasmon up to 24 eV.", "For light polarised along c, the ε₂ of the transitions between bands is already over 1 at 0.3 eV, the lowest energy that is looked at, so no onset is given.", "The absorption of a small sphere of it in water has no strong, clear peak between 0.5 and 5 eV, but rises to 83 μm² per μm³ by 5 eV. The sphere's plasmon needs ε₁ near −3.5 and a small ε₂.", "From 7.53 eV to 7.60 eV, ε₁ is negative for one polarisation and positive for another. But to count as hyperbolic it has to be larger in size than ε₂ in both, and no such range is 0.05 eV wide. Within that stretch it comes nearest at 7.57 eV, where ε is −0.03 + 2.6i across c and 0.04 + 2.6i along c."]}, "run_times": {"this_property": ["r²SCAN single point with independent-particle optics (14 atoms, 400 k-points, 230 bands, k·p interpolation between the k-points): 51 s on 16 vCPUs (AMD EPYC)."]}}